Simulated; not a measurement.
{"formula": "Al2Se2S", "space_group": "I4_1md", "property": "band gap", "method": {"name": "HSE06, without phonons or spin–orbit coupling, but for the values that name the coupling", "program": "dft", "known_error": "In our tests on 150 semiconductors to which it gave 1 to 4 eV, HSE06 missed the measured gap by 0.3 eV on average, and was up to about 1 eV too narrow in ionic ones."}, "values": {"band_gap_eV": 3.5, "gap_type": "direct", "valence_top_at": "Γ", "conduction_bottom_at": "Γ", "least_direct_gap_eV": 3.5, "band_gap_with_spin_orbit_eV": 3.46}, "structure": {"cell": {"a": 6.949, "c": 11.098}, "sites": [["Al", "8b", 0, 0.234, 0], ["Se", "8b", 0, 0.244, 0.2166], ["S", "4a", 0, 0, 0.6409]], "relaxed_in": "r²SCAN+rVV10", "starting_structure": "a calculated one from the Open Quantum Materials Database"}, "ground_state": {"method": "r²SCAN+rVV10", "program": "dft", "energy_above_hull_meV_per_atom": 64, "band_gap_eV": 3.02, "magnetic_order": "none"}, "notes_on_the_results": {"notes": ["The gap with spin–orbit coupling is HSE06's, less the 0.04 eV that the coupling takes from the gap in r²SCAN on this structure."]}, "run_times": {"this_property": ["HSE06 single point with band energies (10 atoms, 3×3×3 k-mesh, bands at 3 k-points): 17 s on 16 vCPUs (AMD EPYC).", "r²SCAN single point, 2 runs (10 atoms): 9 s (32 k-points) and 11 s (144 k-points) on 4 vCPUs (AMD EPYC).", "r²SCAN single point with band energies, 3 runs (10 atoms, 32 k-points): from 9 s (bands at 5 k-points) to 19 s (bands at 42 k-points) on 4 vCPUs (AMD EPYC), summing to 39 s.", "r²SCAN+SOC single point with band energies (10 atoms, 32 k-points, with a search for the band edges over many further k-points): 27 s on 16 vCPUs (AMD EPYC).", "Together these used 16 vCPU-minutes.", "Of these, the runs added for a study of the band edges with spin–orbit coupling (methods run: r²SCAN, r²SCAN+SOC) used 11 vCPU-minutes.", "A calculation may also rest on runs that weren't added for it."]}}